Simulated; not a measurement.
{"series": "The resistance of the Σ41 (540)[001] symmetric tilt boundary in cubic conductors", "what_changes": "the conductor, and with it any crystal structure and the boundary's lowest form, such as which element lies on its plane", "about": "These values are gathered from the members' own records, and the series may have further members that aren't given here. A pair of members is compared in the methods that have both. The methods disagree on it if two put it in opposite orders, each by more than any stated margin, and it's otherwise too close to tell if one is within that margin. Signs are counted likewise. A percentage is null where the mean size is within the margin. Agreement between methods doesn't show that they're right.", "quantities": [{"quantity": "the specific resistance at 300 K, in fΩ m²", "methods_and_checks": [{"for": ["Cu (fcc)", "Ag (fcc)", "Al (fcc)", "Mo (bcc)"], "about": "Landauer transmission from plane-wave DFT, in r²SCAN, PBEsol and LAK (the meta-GGA of Lebeda, Aschebrock and Kümmel), across one flat, ordered boundary that r²SCAN relaxed from potentials' proposals. The resistance leaves out the perfect crystals' ballistic one. This method missed its lab check. As a share of what measured polycrystals show for each boundary crossed, which is itself uncertain by up to twofold, the median resistance of clean coincidence boundaries was about 90% in Al, 20% in Cu and 20% in Ni. Against less certain measurements it was about 50% in Au and 80% in Mo. Aluminium's coherent twin resisted 9 times as much as in its one measurement, in each of two programs. Earlier studies by this method missed too, as real boundaries in bulk metals resisted more than the calculated ones."}, {"for": ["Au (fcc)", "Ir (fcc)", "W (bcc)"], "about": "Landauer transmission from plane-wave DFT, in r²SCAN, PBEsol, LAK (the meta-GGA of Lebeda, Aschebrock and Kümmel) and PBEsol+SOC (with spin–orbit coupling), across one flat, ordered boundary that r²SCAN relaxed from potentials' proposals. The resistance leaves out the perfect crystals' ballistic one. This method missed its lab check. As a share of what measured polycrystals show for each boundary crossed, which is itself uncertain by up to twofold, the median resistance of clean coincidence boundaries was about 90% in Al, 20% in Cu and 20% in Ni. Against less certain measurements it was about 50% in Au and 80% in Mo. Aluminium's coherent twin resisted 9 times as much as in its one measurement, in each of two programs. Earlier studies by this method missed too, as real boundaries in bulk metals resisted more than the calculated ones."}, {"for": ["CoAl (CsCl type)"], "about": "The resistance leaves out the perfect crystals' ballistic one. We found no usable measurement of the resistance of a boundary or fault in such a compound. On elemental metals' clean boundaries this method missed its lab check, as in earlier studies, since real polycrystals resisted up to several times as much."}, {"for": ["IrAl (CsCl type)"], "about": "Landauer transmission from plane-wave DFT, in r²SCAN, PBEsol, LAK (the meta-GGA of Lebeda, Aschebrock and Kümmel) and PBEsol+SOC (with spin–orbit coupling), across one flat, ordered boundary that r²SCAN relaxed from potentials' proposals. The resistance leaves out the perfect crystals' ballistic one. We found no usable measurement of the resistance of a boundary or fault in such a compound. On elemental metals' clean boundaries this method missed its lab check, as in earlier studies, since real polycrystals resisted up to several times as much."}, {"for": ["Pd (fcc)"], "about": "The resistance leaves out the perfect crystals' ballistic one. This method missed its lab check. As a share of what measured polycrystals show for each boundary crossed, which is itself uncertain by up to twofold, the median resistance of clean coincidence boundaries was about 90% in Al, 20% in Cu and 20% in Ni. Against less certain measurements it was about 50% in Au and 80% in Mo. Aluminium's coherent twin resisted 9 times as much as in its one measurement, in each of two programs. Earlier studies by this method missed too, as real boundaries in bulk metals resisted more than the calculated ones."}, {"for": ["Pt (fcc)"], "about": "The resistance leaves out the perfect crystals' ballistic one. This method missed its lab check. As a share of what measured polycrystals show for each boundary crossed, which is itself uncertain by up to twofold, the median resistance of clean coincidence boundaries was about 90% in Al, 20% in Cu and 20% in Ni. Against less certain measurements it was about 50% in Au and 80% in Mo. Aluminium's coherent twin resisted 9 times as much as in its one measurement, in each of two programs. Earlier studies by this method missed too, as real boundaries in bulk metals resisted more than the calculated ones."}, {"for": ["RhAl (CsCl type)", "TiN (rock salt)"], "about": "Landauer transmission from plane-wave DFT, in r²SCAN, PBEsol and LAK (the meta-GGA of Lebeda, Aschebrock and Kümmel), across one flat, ordered boundary that r²SCAN relaxed from potentials' proposals. The resistance leaves out the perfect crystals' ballistic one. We found no usable measurement of the resistance of a boundary or fault in such a compound. On elemental metals' clean boundaries this method missed its lab check, as in earlier studies, since real polycrystals resisted up to several times as much."}, {"for": ["RuAl (CsCl type)"], "about": "Landauer transmission from plane-wave DFT, in r²SCAN, PBEsol and LDA, across one flat, ordered boundary that r²SCAN relaxed from potentials' proposals. The resistance leaves out the perfect crystals' ballistic one. We found no usable measurement of the resistance of a boundary or fault in such a compound. On elemental metals' clean boundaries this method missed its lab check, as in earlier studies, since real polycrystals resisted up to several times as much."}], "members": [{"member": "Cu (fcc)", "note": "Few or none of the search's random starts led straight to this form, so a lower one may well exist. The bicrystal in which it was searched was distorted even in its grains' middles, so thicker grains may have another form.", "r²SCAN": 0.0577, "PBEsol": 0.0576, "LAK": 0.0593}, {"member": "Ag (fcc)", "note": "Few or none of the search's random starts led straight to this form, so a lower one may well exist. The bicrystal in which it was searched was distorted even in its grains' middles, so thicker grains may have another form.", "r²SCAN": 0.0728, "PBEsol": 0.0742, "LAK": 0.0715}, {"member": "Al (fcc)", "r²SCAN": 0.296, "PBEsol": 0.255, "LAK": 0.304}, {"member": "Au (fcc)", "note": "The bicrystal in which it was searched was distorted even in its grains' middles, so thicker grains may have another form.", "r²SCAN": 0.1, "PBEsol": 0.104, "LAK": 0.0954, "PBEsol+SOC": 0.112}, {"member": "CoAl (CsCl type)"}, {"member": "Ir (fcc)", "note": "In the transmission's longer slab r²SCAN leaves a force of 0.13 eV/Å on a relaxed atom.", "r²SCAN": 0.311, "PBEsol": 0.307, "LAK": 0.322, "PBEsol+SOC": 0.339}, {"member": "IrAl (CsCl type)", "note": "Few or none of the search's random starts led straight to this form, so a lower one may well exist. An atom moved by 0.3 Å in the last relaxation, so this form differs from the bicrystal's. In r²SCAN, PBEsol, LAK and PBEsol+SOC: a crystal's potential in the slab strays from its bulk's by over 0.15 eV somewhere, so the slab may be too short. In the transmission's longer slab r²SCAN leaves a force of 0.15 eV/Å on a relaxed atom.", "r²SCAN": 4.41, "PBEsol": 4.07, "LAK": 5.34, "PBEsol+SOC": 4.83}, {"member": "Mo (bcc)", "r²SCAN": 0.514, "PBEsol": 0.486, "LAK": 0.552}, {"member": "Pd (fcc)"}, {"member": "Pt (fcc)"}, {"member": "RhAl (CsCl type)", "note": "Few or none of the search's random starts led straight to this form, so a lower one may well exist.", "r²SCAN": 1.6, "PBEsol": 1.57, "LAK": 1.66}, {"member": "RuAl (CsCl type)", "note": "Few or none of the search's random starts led straight to this form, so a lower one may well exist. The bicrystal in which it was searched was distorted even in its grains' middles, so thicker grains may have another form. In PBEsol and LDA: the program warned of lost moment.", "r²SCAN": 0.564, "PBEsol": 0.543, "LDA": 0.541}, {"member": "TiN (rock salt)", "note": "Few or none of the search's random starts led straight to this form, so a lower one may well exist. A lower candidate was set aside, since its grains had distorted to their middles or its relaxation hadn't ended. In the transmission's longer slab r²SCAN leaves a force of 0.24 eV/Å on a relaxed atom.", "r²SCAN": 0.639, "PBEsol": 0.625, "LAK": 0.636}, {"member": "W (bcc)", "r²SCAN": 0.884, "PBEsol": 0.783, "LAK": 1.11, "PBEsol+SOC": 0.943}]}]}